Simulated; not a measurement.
{"formula": "Y2Rh5Zn2Ga", "space_group": "P4/mbm", "property": "Bader charges", "method": {"name": "r²SCAN, with Bader's analysis of the density", "program": "our DFT code", "known_error": "In our tests on over 100 crystals, our DFT code's and VASP's mean charges of an element differed by 0.01 e in the median, and by about 0.3 e at most, in perchlorates, where our DFT code's match a calculation with all the electrons."}, "notes": ["Sites are numbered by element in the order of the structure's list, and are given only where an element's atoms differ by 0.05 e or more.", "A Bader charge is not an oxidation state: in a salt it's usually smaller, and in an alloy it also counts how the atoms share the space.", "Our own script averages the atoms' charges, and gives any maximum of the density on a bond between two like atoms of a non-metal or metalloid to those atoms.", "Electrons between the atoms, as in an electride, count as an atom's unless the density has a maximum there."], "structure": {"cell": {"a": 9.599, "c": 3.522}, "sites": [["Y", "4g", 0.1732, 0.6732, 0], ["Rh", "2c", 0, 0.5, 0.5], ["Rh", "8j", 0.0647, 0.1987, 0.5], ["Zn", "4g", 0.3735, 0.8735, 0], ["Ga", "2a", 0, 0, 0]], "relaxed_in": "r²SCAN", "starting_structure": "a calculated one from the Alexandria database"}, "values": {"mean_charges_e": {"Y": 1.72, "Rh": -0.8, "Zn": 0.07, "Ga": 0.41}, "charges_of_unlike_sites_e": {"Rh1": -0.89, "Rh2": -0.78}, "mean_basin_volumes_Å3": {"Y": 14.1, "Rh": 19.4, "Zn": 11.7, "Ga": 13.6}}, "ground_state": {"method": "r²SCAN", "program": "our DFT code", "energy_above_hull_meV_per_atom": 69, "magnetic_order": "none"}, "run_times": {"this_property": ["Our DFT code, r²SCAN single point with Bader charges (20 atoms, 288 k-points): 32 s on 16 vCPUs (Intel Xeon)."]}}